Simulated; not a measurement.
{"formula": "Mn5Sn", "space_group": "Cmmm", "property": "Bader charges", "method": {"name": "r²SCAN, with Bader's analysis of the density", "program": "our DFT code", "known_error": "In our tests on over 100 crystals, our DFT code's and VASP's mean charges of an element differed by 0.01 e in the median, and by about 0.3 e at most, in perchlorates, where our DFT code's match a calculation with all the electrons."}, "notes": ["Sites are numbered by element in the order of the structure's list, and are given only where an element's atoms differ by 0.05 e or more.", "A Bader charge is not an oxidation state: in a salt it's usually smaller, and in an alloy it also counts how the atoms share the space.", "Our own script averages the atoms' charges, and gives any maximum of the density on a bond between two like atoms of a non-metal or metalloid to those atoms.", "Electrons between the atoms, as in an electride, count as an atom's unless the density has a maximum there.", "The values leave out spin–orbit coupling.", "The remaining notes are on the crystal's structure and ground state.", "r²SCAN can give a metal moments that are too large, or that the real one lacks, and can choose the wrong order.", "r²SCAN's large moments on Mn made several metals' volumes over 5% too large in our tests."], "values": {"mean_charges_e": {"Mn": 0.16, "Sn": -0.79}, "charges_of_unlike_sites_e": {"Mn1": 0.22, "Mn2": 0.15, "Mn3": 0.14}, "mean_basin_volumes_Å3": {"Mn": 14.7, "Sn": 23.4}}, "structure": {"cell": {"a": 4.06, "b": 11.736, "c": 4.064}, "sites": [["Mn", "2a", 0, 0, 0], ["Mn", "4i", 0, 0.3273, 0], ["Mn", "4j", 0, 0.1759, 0.5], ["Sn", "2c", 0.5, 0, 0.5]], "relaxed_in": "r²SCAN", "starting_structure": "a calculated one from the Alexandria database"}, "ground_state": {"method": "r²SCAN", "program": "our DFT code", "energy_above_hull_meV_per_atom": 0, "magnetic_order": "antiferromagnetic"}, "run_times": {"this_property": ["Our DFT code, r²SCAN single point with Bader charges (12 atoms, 432 k-points, spin-polarised): 32 s on 16 vCPUs (AMD EPYC)."]}}